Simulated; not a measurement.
{"formula": "Sc2CF2", "space_group": "P-3m1", "property": "point defect", "of": {"defect": "interstitial H"}, "method": {"name": "r²SCAN+rVV10 supercell at one k-point, searched from several starting structures in PBEsol, relaxed in VASP, given its energies by single points in our DFT code, corrected for its size, and set against HSE06's band edges", "program": "VASP 6.6.1 for the supercells' structures, with our DFT code for their energies, our DFT code for the band edges and the permittivity, and pydefect 0.10.1 for the correction", "known_error": "Hydrogen's levels were 0.07 eV from measured ones on average in eight semiconductors; formation energies were 0.5 eV off for Schottky and Frenkel pairs, nearly all in halides, and a like calculation of neutral oxygen vacancies was 0.8 eV off. All those tests but the oxygen vacancies' had VASP's energies for the supercells, and not our DFT code's. The cells weren't relaxed again in our DFT code, which would usually change the energies only slightly."}, "notes": ["Charges from +1 to −1 were calculated, in a supercell of 90 atoms whose images lie 9.9 Å apart. There, at one mean-value k-point, away from Γ, VASP relaxed twelve defect structures with PBEsol, and then, with r²SCAN+rVV10, the best at each charge that the defect held. A relaxation stops, often at its first step in the second functional, once it is predicted to gain under 4 meV more in the first or 8 meV in the second, and that gain is counted. One that runs out of steps may have up to 50 meV left. The size correction (after Kumagai and Oba) uses a static permittivity of 10 to 31 by axis.", "Only its likeliest places were calculated, so a lower one may have been missed. Only the nearest neighbours are listed, so longer bonds may be left out.", "The remaining notes are on the crystal's structure and ground state.", "The gap in r²SCAN+rVV10 is typically 20 to 30% too narrow, by our tests."], "caution": "Some of these results are doubtful; see the notes after them.", "structure": {"cell": {"a": 3.302, "c": 6.435}, "sites": [["Sc", "2d", "1/3", "2/3", 0.1954], ["C", "1a", 0, 0, 0], ["F", "2d", "1/3", "2/3", 0.6367]], "relaxed_in": "r²SCAN+rVV10", "starting_structure": "a calculated one from the Open Quantum Materials Database"}, "values": {"host_band_gap_eV": 1.85, "stable_charges": [1, -1], "further_charges_may_be_stable": true, "transition_levels": [{"charges": "+1/-1", "above_valence_band_eV": 1.5, "below_conduction_band_eV": 0.35}], "formation_energy_with_fermi_level_at_valence_band_top_eV": {"+1": -0.02, "-1": 2.99}, "formation_energy_with_fermi_level_in_mid_gap_eV": 0.91, "growth_for_these_energies": {"favours_the_defect": "most", "chemical_potentials_from_elements_at_0_K_eV": {"H": -0.71}, "in_equilibrium_with": ["H₂ gas at 1000 K and 1 bar"]}}, "ground_state": {"method": "r²SCAN+rVV10", "program": "our DFT code", "energy_above_hull_meV_per_atom": 0, "magnetic_order": "none"}, "notes_on_the_results": {"notes": ["Aligned by the mean electrostatic potential, HSE06's valence-band top lies 0.21 eV below r²SCAN+rVV10's, and its conduction-band bottom 0.39 eV above r²SCAN+rVV10's, whose gap is 1.25 eV with the supercell's settings. Unless it is said below, a deep level stays put while those edges move, so its depth changes by that edge's shift.", "The formation energies and levels are from single points in our DFT code with r²SCAN+rVV10, at the same k-point, on the structures that VASP relaxed: the perfect cell's and the defect's at charges of +1, 0 and −1. The elements' energies are our DFT code's too, as the chemical potentials are. The structures, the spins and the orbitals that decide which states count are VASP's. So are r²SCAN's own gap and band edges above.", "The level (+1/−1) is where those two charges cross, but the charge 0 may be stable between them, since not every starting structure settled in the search for a distortion that traps its electron. The charge of −1 may not be stable at all, since the state at a charge of 0 may lie lower.", "At a charge of +1, it has 1 C at 1.09 Å. At a charge of −1, it has 3 Sc at 2.01 Å, 3 F at 2.17 Å and 1 C at 2.31 Å.", "Not every starting structure settled in the search for a distortion that traps an electron at a charge of +1, so a lower state at a charge of 0 may have been missed.", "These further numbers aren't settled. By r²SCAN+rVV10's own states, at +1, 0 and −1, (+1/0) lies 0.04 eV inside the conduction band. A carrier in a wide orbital is counted from its band edge there, and moves with it from r²SCAN to HSE06. The energy of so spread an electron depends on the cell. At its one k-point, the perfect crystal's lowest empty level lies 0.26 eV above the conduction-band bottom.", "H₂ is taken as no richer than at 1000 K and 1 bar, and all else is at 0 K. Steam and hydrogen's other gaseous compounds are counted only as solids at 0 K, so in a crystal that hydrogen reduces easily the true formation energy is higher. With the Fermi level less than 0.02 eV above the valence-band top its energy is below zero, so it would form until it had pushed the Fermi level back."]}, "run_times": {"this_property": ["Our DFT code, r²SCAN single point, 2 runs (5 atoms): 3 s (726 k-points) and 4 s (196 k-points) on 4 vCPUs (AMD EPYC).", "Our DFT code, r²SCAN single point with band energies, 2 runs (5 atoms, 196 k-points): 3 s (bands at 132 k-points) and 4 s (bands at 22 k-points) on 4 vCPUs (AMD EPYC).", "Our DFT code, HSE06 single point with band energies (5 atoms, 288 k-points, bands at 1 k-point): 20 s on 16 vCPUs (Intel Xeon).", "Our DFT code, r²SCAN single point with band energies (5 atoms, 375 k-points, bands at 4 k-points): 6 s on 4 vCPUs (Intel Xeon).", "Our DFT code, r²SCAN DFPT Γ-point phonons, permittivity and Born charges with their ground state (5 atoms, 288 k-points, further k-points of its own for the field's response): 47 s on 4 vCPUs (Intel Xeon).", "pydefect, finite-size charge corrections, 12 runs: 2 to 3 s each on 4 vCPUs (Intel Xeon), summing to 28 s.", "Our DFT code, r²SCAN+rVV10 single point, 4 runs (1 k-point): from 31 s (91 atoms, charged cell) to 72 s (90 atoms) on 4 vCPUs (Intel Xeon), summing to 3.4 min.", "Our DFT code, r²SCAN+rVV10 single point with band energies (5 atoms, 375 k-points, bands at 4 k-points): 8 s on 4 vCPUs (Intel Xeon).", "Its runs, timed or not, include those on the perfect crystal, and any on an element, but not those behind its hull of competing phases."]}}